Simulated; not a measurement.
{"formula": "AlPO4", "space_group": "P-1", "property": "orbital make-up of the electronic states", "method": {"name": "r²SCAN, with Löwdin's projections of the states", "program": "our DFT code", "known_error": "In our tests on 61 crystals, our DFT code and VASP agreed within 0.05 eV on a centre and 1 point on a share nine times in ten, but another choice of orbitals often changes a share by 10 to 60% of itself, and typically moves a centre by 0.1 eV, or by 0.3 for an early metal's d and 0.7 for a metal's p."}, "notes": ["Our DFT code projects the states on free atoms' orbitals, made orthogonal by Löwdin's method, and our own script averages over energy, so counts and shares are approximate.", "A shell's centre is the mean energy of the middle 80% of its filled states, over all its element's atoms, and its marks are the means around their 10% and 90% points. Its count includes its share of the bonds, so a formally empty shell has one too.", "What a shell has below the lowest energy that is counted, as in the 2s bands of N, O and F, is left out, so its count can be short.", "Energies are from the valence-band top, and states are counted down to −12 eV. A shell may have gaps between its marks, so its centre is a mean and needn't be a level. Weight in a distant band can pull a mark far out, and the centre too.", "The shares of the highest filled and the lowest empty state are means over any states that are degenerate with them. Those within 0.3 eV can differ, since a flatter band nearby can outweigh that state.", "The remaining notes are on the crystal's structure and ground state.", "The gap in r²SCAN is typically 20 to 30% too narrow, by our tests."], "caution": "Some of these results are doubtful; see the notes after them.", "structure": {"cell": {"a": 5.17, "b": 12.662, "c": 12.691, "alpha": 117.52, "beta": 91.52, "gamma": 92.26}, "sites": [["Al", "2i", 0.2061, 0.378, 0.3579], ["Al", "2i", 0.2078, 0.4206, 0.8426], ["Al", "2i", 0.2171, 0.8674, 0.0143], ["P", "2i", 0.2692, 0.478, 0.6324], ["P", "2i", 0.296, 0.662, 0.0778], ["P", "2i", 0.2958, 0.1447, 0.1295], ["O", "2i", 0.0886, 0.5814, 0.6782], ["O", "2i", 0.1028, 0.6324, 0.1506], ["O", "2i", 0.0983, 0.1611, 0.0469], ["O", "2i", 0.2012, 0.3933, 0.5013], ["O", "2i", 0.2395, 0.4074, 0.7016], ["O", "2i", 0.2527, 0.2309, 0.2588], ["O", "2i", 0.2574, 0.5711, 0.9459], ["O", "2i", 0.2573, 0.7862, 0.0916], ["O", "2i", 0.2675, 0.018, 0.1146], ["O", "2i", 0.4325, 0.83, 0.9009], ["O", "2i", 0.43, 0.3397, 0.8758], ["O", "2i", 0.4507, 0.4724, 0.3512]], "relaxed_in": "r²SCAN", "starting_structure": "a calculated one from the Materials Project"}, "values": {"filled_shells": {"Al 3p": {"electrons_per_atom": 0.7, "centre_eV": -4.33, "lower_mark_eV": -7.5, "upper_mark_eV": -1.3}, "P 3p": {"electrons_per_atom": 1.1, "centre_eV": -5.15, "lower_mark_eV": -6.5, "upper_mark_eV": -2.3}, "O 2p": {"electrons_per_atom": 5.1, "centre_eV": -2.67, "lower_mark_eV": -6.6, "upper_mark_eV": -0.3}}, "shares_within_0.3_eV_of_the_valence_band_top_percent": {"O 2p": 98, "the rest": 1}, "shares_within_0.3_eV_of_the_conduction_band_bottom_percent": {"Al 3p": 8, "O 2p": 3, "P 3p": 1, "the rest": 88}, "shares_of_the_highest_filled_state_percent": {"O 2p": 99, "the rest": 1}, "shares_of_the_lowest_empty_state_percent": {"O 2p": 3, "the rest": 97}}, "ground_state": {"method": "r²SCAN", "program": "our DFT code", "energy_above_hull_meV_per_atom": 18, "magnetic_order": "none"}, "notes_on_the_results": {"notes": ["The rest of the states lies in shells that aren't named, such as most elements' outer s, or in no orbital, as between the atoms. At the conduction-band bottom it is so large that the named shells are a poor description.", "The remaining notes are on the crystal's structure and ground state.", "The crystal lies 18 meV per atom above another structure of this formula, a measured one (COD 9010367) in space group P3_121."]}, "run_times": {"this_property": ["Our DFT code, r²SCAN single point with density of states (36 atoms, 45 k-points, 275-point k-mesh for the density of states): 92 s on 16 vCPUs (AMD EPYC)."]}}